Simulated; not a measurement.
{"formula": "LuPO4", "space_group": "I4_1/amd", "property": "relaxed structure and ground state", "method": {"name": "r²SCAN", "program": "VASP 6.6.1", "in_general": "The crystal is relaxed with density functional theory in VASP, a plane-wave PAW code, using r²SCAN, a meta-GGA functional, with spin. DFT starts from a learned potential's guess (PET-MAD or PET-OMat) where that lies near the starting structure, and from the starting structure too where the guess goes far. A few collinear magnetic orders are tried wherever a moment survives, and the relaxation keeps the starting symmetry unless such an order lowers it. All this is at 0 K, for perfectly ordered crystals, without zero-point energy, spin–orbit coupling, a Hubbard U or long-range dispersion forces. VASP gives the energies, forces and stresses, and our own optimiser moves the atoms and the cell, with the stress corrected for the finite cutoff."}, "values": {"volume_Å3_per_atom": 11.52, "density_g_per_cm3": 6.49, "formation_energy_eV_per_atom": -3.256, "cohesive_energy_eV_per_atom": 6.41, "band_gap_eV": 6.82, "least_direct_gap_eV": 6.82, "magnetic_order": "none"}, "structure": {"origin_choice": 2, "cell": {"a": 6.809, "c": 5.961}, "sites": [["Lu", "4a", 0, 0.75, 0.125], ["P", "4b", 0, 0.25, 0.375], ["O", "16h", 0, 0.0737, 0.2134]], "relaxed_in": "r²SCAN", "starting_structure": "a measured one from the Crystallography Open Database", "before_relaxation": {"space_group": "I4_1/amd", "origin_choice": 2, "cell": {"a": 6.79, "c": 5.956}, "sites": [["Lu", "4a", 0, 0.75, 0.125], ["P", "4b", 0, 0.25, 0.375], ["O", "16h", 0, 0.0723, 0.2163]]}}, "measured": ["Measured at 298 K: a = 6.790 Å and c = 5.956 Å (Patwe et al., American Mineralogist, 2009; COD 9013507). The relaxed volume is 0.6% larger. In the measured cell, the relaxed fractional coordinates put every atom within 0.02 Å of its measured place."], "notes_on_the_results": {"notes": ["Relaxed LuPO₄: space group I4_1/amd, 12 atoms in the primitive cell, 11.52 Å³ per atom, 6.49 g/cm³", "Neighbours: Lu has 8 O (4 at 2.27 and 4 at 2.35 Å) [distorted LuO₈ triangular dodecahedron]. P has 4 O at 1.54 Å. O has 1 P at 1.54 Å and 2 Lu at 2.27 and 2.35 Å. The shortest Lu–Lu distance is 3.72 Å.", "Formation energy: −3.256 eV per atom, from hcp Lu (space group P6_3/mmc, ferromagnetic in r²SCAN, unlike the real metal; the moments lower it by about 25 meV per atom), black P (space group Cmce; measured enthalpies usually start from red P or else from white P, which lies higher) and O₂ molecules.", "Magnetism: no moments survive from a start with parallel spins.", "Band gap (r²SCAN): 6.82 eV, direct, at Γ."]}, "run_times": {"this_calculation": ["VASP, r²SCAN single point, 2 runs (12 atoms): 3.1 min (32 k-points, spin-polarised, light settings) and 3.9 min (144 k-points) on 4 vCPUs (AMD EPYC).", "The learned potential PET-OMat, finite-difference Hessian to precondition DFT's relaxation (12 atoms): 8 s on 4 vCPUs (AMD EPYC).", "VASP, r²SCAN relaxation (12 atoms, 32 k-points, 3 steps): 5.7 min on 4 vCPUs (AMD EPYC).", "VASP, r²SCAN single point with band energies (12 atoms, 4×4×4 k-mesh, bands at 53 k-points): 7.2 min on 4 vCPUs (AMD EPYC).", "Together these used 80 vCPU-minutes."]}}